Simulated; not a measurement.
{"formula": "K2Ce2PuS6", "space_group": "C2/m", "property": "Bader charges", "method": {"name": "r²SCAN+rVV10, with Bader's analysis of the density", "program": "our DFT code", "known_error": "In our tests on over 100 crystals, our DFT code's and VASP's mean charges of an element differed by 0.01 e in the median, and by about 0.3 e at most, in perchlorates, where our DFT code's match a calculation with all the electrons."}, "notes": ["A Bader charge is not an oxidation state: in a salt it's usually smaller, and in an alloy it also counts how the atoms share the space.", "Our own script averages the atoms' charges, and gives any maximum of the density on a bond between two like atoms of a non-metal or metalloid to those atoms.", "Electrons between the atoms, as in an electride, count as an atom's unless the density has a maximum there.", "The values leave out spin–orbit coupling.", "The remaining notes are on the crystal's structure and ground state.", "One compound that might be among its lowest competing phases, CePu₂S₅ (structure by analogy, space group Pna2_1, with 32 atoms in its primitive cell), went uncalculated, so the energy above the hull may be too low.", "r²SCAN leaves the 4f electron of trivalent Ce at the Fermi level, which can make an insulator a metal. A partly filled 4f shell has several states in r²SCAN, and a calculation can end in one that is up to 0.1 eV per atom above the lowest.", "A partly filled 5f shell has several states in r²SCAN, and a calculation can end in one that is up to 0.1 eV per atom above the lowest, with another gap and another ranking of the magnetic orders.", "r²SCAN+rVV10 can give a metal moments that are too large, or that the real one lacks, and can choose the wrong order."], "caution": "The crystal's structure or ground state is in some doubt; see the notes after the results.", "structure": {"cell": {"a": 7.136, "b": 12.398, "c": 7.68, "beta": 108.06}, "sites": [["K", "4g", 0, 0.1668, 0], ["Ce", "4h", 0, 0.3344, 0.5], ["Pu", "2c", 0, 0, 0.5], ["S", "4i", 0.2621, 0, 0.2997], ["S", "8j", 0.2304, 0.1682, 0.6996]], "relaxed_in": "r²SCAN+rVV10", "starting_structure": "a calculated one from the Alexandria database"}, "values": {"mean_charges_e": {"K": 0.82, "Ce": 1.94, "Pu": 1.87, "S": -1.23}, "mean_basin_volumes_Å3": {"K": 22.1, "Ce": 19.5, "Pu": 20.4, "S": 35.0}}, "ground_state": {"method": "r²SCAN+rVV10", "program": "our DFT code", "energy_above_hull_meV_per_atom": 32, "magnetic_order": "ferromagnetic", "kind_of_order_is_decided_in_this_method": false}, "notes_on_the_results": {"notes": ["The basins leave out 3% of the cell, where the density is under 0.001 electrons per bohr³.", "The remaining notes are on the crystal's structure and ground state.", "The ground state's moments on plutonium are the spins alone, without the orbital moments that spin–orbit coupling brings. The real moments on plutonium, and their order, may be quite different, or they may vanish.", "The magnetic order is undecided, since the lowest states are too close to rank with confidence.", "The ground state's Fermi level lies less than 0.1 eV below a gap of about 0.6 eV, with 1 hole between them for every 11 atoms. r²SCAN puts the filled 5f levels of plutonium too high and the empty ones too low, which can close a gap, and then makes its magnetic order unreliable.", "Spin–orbit coupling takes the ground state's density of states at the Fermi level from 1.12 to 1.40 per eV per atom. So large a change may come from a sharp peak, and is then unreliable."]}, "run_times": {"this_property": ["Our DFT code, r²SCAN+rVV10 single point with Bader charges (11 atoms, 288 k-points, spin-polarised): 1.9 min on 16 vCPUs (AMD EPYC)."]}}